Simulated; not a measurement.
{"formula": "SnSb4Se7", "space_group": "P-3m1", "property": "band gap under pressure", "method": {"name": "r²SCAN+rVV10, from cells of slightly less and more volume with the shape and atoms relaxed, at 0 K", "program": "dft", "known_error": "In our tests of r²SCAN on nine mostly stiff crystals without moments, the gap's dE/d ln V was on average 1.0 eV from the measured one and its dE/dP 7 meV per GPa, though a soft crystal's error per GPa can be many times that."}, "notes": ["Its molecules, chains or layers are only weakly bound to one another, so the modulus, and any slope per GPa, is rough.", "The remaining notes are on the crystal's structure and ground state.", "The ground state's two gaps alone don't show whether spin–orbit coupling has inverted the bands."], "caution": "Some of these results are doubtful; see the notes after them.", "structure": {"cell": {"a": 4.059, "c": 22.803}, "sites": [["Sn", "1a", 0, 0, 0], ["Sb", "2d", "1/3", "2/3", 0.1619], ["Sb", "2d", "1/3", "2/3", 0.4182], ["Se", "1b", 0, 0, 0.5], ["Se", "2c", 0, 0, 0.2283], ["Se", "2d", "1/3", "2/3", 0.649], ["Se", "2d", "1/3", "2/3", 0.9211]], "relaxed_in": "r²SCAN+rVV10", "starting_structure": "a calculated one from the Alexandria database"}, "values": {"gap_slope_with_pressure_meV_per_GPa": -133, "gap_slope_with_log_volume_eV": 4.54, "least_direct_gap_slope_with_log_volume_eV": 4.54, "hydrostatic_bulk_modulus_GPa": 34.1}, "ground_state": {"method": "r²SCAN+rVV10", "program": "dft", "energy_above_hull_meV_per_atom": 22, "band_gap_eV": 0.18, "band_gap_with_spin_orbit_eV": 0.09, "magnetic_order": "none"}, "notes_on_the_results": {"notes": ["With 1% less and more volume (steps of 0.01 in ln V), and the shape and atoms relaxed, the pressure changes by +0.36 and −0.32 GPa, which is a bulk modulus of 34.1 GPa. Each 1% of volume changes a by 0.17% and c by 0.66%.", "The r²SCAN+rVV10 gap changes by −46 meV when squeezed and by +45 meV when stretched, so dE/d ln V is 4.54 eV and dE/dP is −133.1 meV per GPa.", "The gap stays direct, so the least direct gap has nearly the same slope.", "Spin–orbit coupling may invert the bands, and these values, which leave it out, could then be far off.", "The remaining notes are on the crystal's structure and ground state.", "Another structure of this formula, one built by analogy with a form of SnSb₄S₇, in space group P2_1/m, lies 14 meV per atom below the crystal.", "In r²SCAN+rVV10, a gap as narrow as this crystal's is often half the real one, or less."]}, "run_times": {"this_property": ["r²SCAN+rVV10 relaxation in a fixed cell, 7 runs (12 atoms, 144 k-points): from 7 s (1 step) to 27 s (5 steps) on 16 vCPUs (AMD EPYC), summing to 1.7 min.", "r²SCAN+rVV10 single point with band energies, 3 runs (12 atoms, 144 k-points, bands at 72 k-points): 11 to 13 s each on 16 vCPUs (AMD EPYC), summing to 36 s.", "Together these used 37 vCPU-minutes."]}}